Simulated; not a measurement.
{"formula": "Rb2PtS2", "space_group": "Immm", "property": "lattice thermal conductivity", "of": {"temperature_K": 600}, "method": {"name": "the phonons' Boltzmann equation with three-phonon, four-phonon and isotope scattering, and wave-like tunnelling between branches, on forces from r²SCAN+rVV10", "program": "The DFT code, phono3py 4.13 and FourPhonon 1.3, with our own scripts for the force constants", "known_error": "In our test of r²SCAN near 300 K on 7 crystals with such strongly damped phonons, it was typically a factor of 1.4 from the measured value, and mostly too low."}, "notes": ["The conductivity is a mean over directions, for the perfect lattice as it is at 0 K, whether or not that survives to this temperature.", "The force constants were fitted to the forces in 138 randomly displaced supercells, with Born charges found by perturbation theory with r²SCAN.", "The strongest bonds set the cubic forces' share, which says little of a loosely held atom.", "The carriers' medians are weighted by the heat that each mode carries, and that of the free path needn't be the product of the other two. These medians follow whichever modes still carry the heat, so more scattering can raise them.", "The carriers' speed along a direction is only its part that way, and the figures that name no direction are of the mean.", "Branches are counted from the lowest at each wavevector.", "The phonons' mesh has 2,394 wavevectors, and a listed mode's share of the heat is that of all its equivalent wavevectors together. The modes nearest Γ also stand for the longer waves that the mesh misses, so their shares, and those of the lowest frequencies, depend on the mesh. The four-phonon rates are sampled at random, so the lifetime and share of a mode that is scattered mostly that way can be far off.", "Tunnelling between branches is in the conductivity, and is left out of the shares of the heat and of the medians.", "Wavevectors q are in the reciprocal axes of the conventional cell.", "The values leave out spin–orbit coupling.", "The remaining notes are on the crystal's structure and ground state.", "The gap in r²SCAN+rVV10 is typically 20 to 30% too narrow, by our tests."], "caution": "Some of these results are doubtful; see the notes after them.", "structure": {"cell": {"a": 3.636, "b": 7.253, "c": 9.773}, "sites": [["Rb", "4i", 0, 0, 0.3083], ["Pt", "2b", 0, 0.5, 0.5], ["S", "4g", 0, 0.2106, 0]], "relaxed_in": "r²SCAN+rVV10", "starting_structure": "a measured one from the Crystallography Open Database"}, "values": {"conductivity_W_per_m_K": 1.9, "conductivity_by_axis_W_per_m_K": {"a": 3.6, "b": 0.98, "c": 1.0}, "isotopically_pure_conductivity_W_per_m_K": 1.9, "conductivity_in_100_nm_grains_W_per_m_K": 1.5, "conductivity_by_axis_within_one_100_nm_grain_W_per_m_K": {"a": 3.1, "b": 0.76, "c": 0.79}, "frequency_below_which_heat_is_carried_in_100_nm_grains_cm-1": {"50%": 54, "90%": 147}, "percent_of_heat_by_the_lowest_three_branches_in_100_nm_grains": 63, "lattice_thermal_diffusivity_mm2_per_s": 1.2, "isochoric_heat_capacity_MJ_per_m3_K": 1.58, "heat_carriers": {"median_free_path_nm": 10, "median_speed_km_per_s": 2.2, "median_lifetime_ps": 4.8, "percent_of_heat_capacity_that_carries_half_the_heat": 2.4}, "heat_carriers_along_the_best_direction": {"median_speed_km_per_s": 2.2, "median_lifetime_ps": 3.7, "percent_of_heat_capacity_that_carries_half_the_heat": 2.5}, "heat_carriers_along_the_worst_direction": {"median_speed_km_per_s": 1.4, "median_lifetime_ps": 7.0, "percent_of_heat_capacity_that_carries_half_the_heat": 0.56}, "frequency_below_which_heat_is_carried_cm-1": {"50%": 49, "90%": 147}, "percent_of_heat_by_frequency_cm-1": {"0 to 20": 13, "20 to 40": 25, "40 to 60": 26, "60 to 80": 9, "80 to 100": 8, "100 to 120": 4, "120 to 140": 3, "140 to 160": 4, "160 to 180": 4, "over 180": 2}, "percent_of_heat_by_branch": {"1": 21, "2": 23, "3": 25, "4": 3, "5": 3, "6": 3, "7 to 15": 21}, "modes_that_carry_the_most_heat": [{"branch": 3, "at": "q = (1/19, 0, 0)", "equivalent_wavevectors": 2, "frequency_cm-1": 23, "speed_km_per_s": 4.8, "lifetime_ps": 52, "percent_of_heat": 3.3}, {"branch": 3, "at": "q = (1/19, 0, 1/7)", "equivalent_wavevectors": 4, "frequency_cm-1": 25, "speed_km_per_s": 4.3, "lifetime_ps": 25, "percent_of_heat": 2.2}, {"branch": 1, "at": "q = (0, 1/9, 1/7)", "equivalent_wavevectors": 4, "frequency_cm-1": 13, "speed_km_per_s": 1.8, "lifetime_ps": 96, "percent_of_heat": 1.6}, {"branch": 3, "at": "q = (0, 1/9, 0)", "equivalent_wavevectors": 2, "frequency_cm-1": 16, "speed_km_per_s": 3.1, "lifetime_ps": 46, "percent_of_heat": 1.4}, {"branch": 3, "at": "q = (2/19, 1/9, 1/7)", "equivalent_wavevectors": 8, "frequency_cm-1": 50, "speed_km_per_s": 4.2, "lifetime_ps": 9.9, "percent_of_heat": 1.3}, {"branch": 3, "at": "q = (0, 0, 1/7)", "equivalent_wavevectors": 2, "frequency_cm-1": 16, "speed_km_per_s": 3.4, "lifetime_ps": 39, "percent_of_heat": 1.2}, {"branch": 2, "at": "q = (1/19, 1/9, 0)", "equivalent_wavevectors": 4, "frequency_cm-1": 16, "speed_km_per_s": 2.2, "lifetime_ps": 50, "percent_of_heat": 1.2}, {"branch": 1, "at": "q = (1/19, 1/9, 1/7)", "equivalent_wavevectors": 8, "frequency_cm-1": 16, "speed_km_per_s": 1.8, "lifetime_ps": 38, "percent_of_heat": 1.1}], "heat_capacity_weighted_anharmonic_linewidth_percent_of_frequency": 4.3, "cubic_forces_at_classical_thermal_displacements_percent_of_harmonic": 28, "four_phonon_percent_of_heat_carrying_phonons_scattering": 17, "tunnelling_percent_of_conductivity": 5}, "ground_state": {"method": "r²SCAN+rVV10", "program": "dft", "energy_above_hull_meV_per_atom": 0, "magnetic_order": "none"}, "notes_on_the_results": {"notes": ["The conductivity would be 24% higher without four-phonon scattering, and 2% lower in the relaxation-time approximation.", "Our own correction for the longest sound waves, which phono3py's mesh samples poorly, gives 7% of the conductivity.", "The grains' walls are taken to scatter every phonon. The conductivity in grains includes 0.10 W/(m K) of tunnelling, which was calculated again with the walls' scattering added to the modes' widths. The values by axis within one grain include tunnelling.", "Tunnelling isn't calculated again for the mean values without four-phonon scattering and with one isotope of each element, but is held at 0.10 W/(m K).", "By the fitted force constants, the lowest optical mode at Γ is 64 cm⁻¹, moving the atoms mostly along a, with 100% of its kinetic energy on Rb; and the lowest mode of the waves that double the cell, at the zone-boundary point q = (0, 0, 1), is 35 cm⁻¹, moving the atoms mostly along a, with 50% of its kinetic energy on Pt, 33% on Rb and 17% on S. Under 40 cm⁻¹ the fit can be off by tens of cm⁻¹, and can hide a weak instability. A mode can be low because its atoms are heavy, so these shares needn't show which atom is held most loosely.", "At 600 K its phonons are strongly damped. Heat then also shifts their frequencies, which is left out, and can change the value by a third or more.", "A separate calculation of its harmonic spectrum, by frozen waves, found no imaginary mode at its own wavevectors.", "The remaining notes are on the crystal's structure and ground state.", "Learned potentials relaxed some other structures of this formula and put them higher, and DFT didn't calculate them, so one may still be lower."]}, "run_times": {"this_property": ["Drawing of randomly displaced supercells: 1 s on 4 vCPUs (AMD EPYC).", "r²SCAN+rVV10 single point, 86 runs: from 7 s (30 atoms, 2×2×2 k-mesh) to 17 s (30 atoms, 3×3×3 k-mesh) on 16 vCPUs, summing to 13 min.", "r²SCAN+rVV10 single point, 56 runs: from 11 s (20 atoms, 12 k-points) to 20 s (20 atoms, 18 k-points) on 4 vCPUs (AMD EPYC), summing to 14 min.", "r²SCAN DFPT permittivity and Born charges with their ground state (5 atoms, 135 k-points, further k-points of its own for the field's response): 39 s on 4 vCPUs (AMD EPYC).", "phono3py and FourPhonon, phonon Boltzmann transport with three-phonon scattering and randomly sampled four-phonon processes, after a fit of force constants to given forces (5 atoms, 2,394 three-phonon q-points): 4.2 min on 16 vCPUs (AMD EPYC).", "Together these used 5.5 vCPU-hours."]}}